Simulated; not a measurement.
{"formula": "NbFeGe", "space_group": "Amm2", "property": "magnetic moments under pressure", "method": {"name": "r²SCAN, from cells of slightly less and more volume with the shape and atoms relaxed, at 0 K", "program": "dft", "known_error": "In our tests of r²SCAN on three strongly magnetic metals, the net moment's fall with pressure was within 12% of the measured one in two of them, but three times too small in YFe₂, and in 29 crystals whose d ln m/d ln V was 1 or more, another meta-GGA found no magnetic order in half, and typically differed by a factor of two in the rest."}, "notes": ["The remaining notes are on the crystal's structure and ground state.", "r²SCAN puts the magnetic metals Cr, Fe and Co too low in energy beside many of their compounds, so one that has been made can seem unstable, most of all where that element is among its competing phases.", "r²SCAN can give a metal moments that are too large, or that the real one lacks, and can choose the wrong order."], "values": {"log_moment_slope_with_log_volume": 1.43, "hydrostatic_bulk_modulus_GPa": 173}, "structure": {"cell": {"a": 3.553, "b": 11.305, "c": 6.566}, "sites": [["Nb", "2a", 0, 0, 0], ["Nb", "4d", 0, 0.204, 0.3844], ["Fe", "2b", 0.5, 0, 0.3408], ["Fe", "4e", 0.5, 0.129, 0.714], ["Ge", "2a", 0, 0, 0.5929], ["Ge", "4e", 0.5, 0.1654, 0.0888]], "relaxed_in": "r²SCAN", "starting_structure": "a calculated one from the Materials Project"}, "ground_state": {"method": "r²SCAN", "program": "dft", "energy_above_hull_meV_per_atom": 19, "magnetic_order": "antiferromagnetic"}, "notes_on_the_results": {"notes": ["With 2% less and more volume (steps of 0.02 in ln V), and the shape and atoms relaxed, in the same magnetic order, the pressure changes by +3.61 and −3.29 GPa, which is a bulk modulus of 173 GPa. Each 1% of volume changes a by 0.33%, b by 0.32% and c by 0.35%.", "The integral of the spin density's size, which is 0.98 μB per atom, changes by −2.89% when squeezed and by +2.83% when stretched, so d ln m/d ln V is 1.43.", "The remaining notes are on the crystal's structure and ground state.", "The crystal's structure is within 0.1 Å of space group P-62m.", "The crystal's relaxation began in space group Ima2 with 18 atoms in the primitive cell, and ended within 0.03 Å of the higher symmetry of space group Amm2.", "The crystal lies 19 meV per atom above another structure of this formula, one from our own calculations in space group P4/nmm."]}, "run_times": {"this_property": ["r²SCAN relaxation in a fixed cell, 6 runs (36 atoms, 180 k-points, spin-polarised): from 80 s (1 step) to 5.5 min (4 steps) on 16 vCPUs (AMD EPYC), summing to 21 min."]}}